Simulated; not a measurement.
{"subject": "Segregation of B in place of Si, at charge 0, to the Σ5 (310)[001] symmetric tilt boundary of Si (diamond)", "series": ["Guests in place of Si at the Σ5 (310)[001] symmetric tilt boundary of Si (diamond), in which the guest or its charge changes", "B in place of Si, at charge 0, at the grain boundaries of Si (diamond), in which the boundary changes"], "method": "Plane-wave PAW r²SCAN, at a cutoff of 300 eV, with no spin–orbit coupling, zero-point energy or entropy. The periodic cell has 144 sites and one guest for every 0.94 nm² of the boundary, 10.2 Å from its images. Its size is fixed, and its second boundary is 15.6 Å away. The learned potential PET-MAD proposed forms at the boundary from 39 starts. r²SCAN relaxed 9 of those forms, mostly the likeliest to be lowest, and then 9 distortions of its lowest. The perfect crystal, in a cell of 216 sites, was searched likewise. Throughout, the perfect crystal included, the guest replaces one Si atom. It may prefer another sort of site, which isn't compared here. A guest beside a vacancy wasn't tried, and a large one may lie lower there. Relaxations ran to 0.015 eV/Å, looser than the program's default, on 6 k-points with a Gaussian smearing of 0.01 eV. Each energy is a single point, with a search for lower electronic states, extrapolated to no smearing. The other cells' meshes are about as dense. The other methods are such single points on r²SCAN's lowest structures, scaled to their own volume of Si: HSE06 (300 eV, lengths × 0.999), DD-PBE0 (300 eV, lengths × 1.0024) and PBEsol (300 eV, lengths × 0.9978). DD-PBE0 is the dielectric-dependent hybrid, with 8.5% of exact exchange, from r²SCAN's ε∞ of the crystal. The hybrids' search is the program's lighter one, without its test of stability. Levels are one-electron energies, averaged over the k-points and counted from the perfect crystal's valence edge in the same method. Up to four near the gap are listed, if they lie in it or have a fifth of their weight near the guest. Neighbours are an element's atoms up to 1.25 times as far as its nearest. A segregation energy is a form's energy less that of the guest's lowest form in the perfect crystal, so a negative one means that the boundary binds it. For that, the perfect crystal's form was copied to places in the middle of a grain of the same cell and relaxed there, and their mean is the zero. The other methods take one copy, and are corrected by how far that lies from the mean in r²SCAN. Whether the guest would dissolve or precipitate isn't tested.", "known_errors": "In our tests on 11 cases in semiconductors, twice the area moved the lowest segregation energy by 0.02 eV on average (5% of the mean size, and at most 0.15 eV). Harder searches on other potentials found a form over 0.05 eV lower, in the bulk or at the boundary, in none of 20 random cases.", "lab_check": "Too few measurements could be compared to pass or fail our segregation energies in semiconductors. The mean error of r²SCAN was 0.62 eV for 3 enthalpies in polycrystalline Si (52% of their size, with all of ours too weakly bound). The median of three of our higher-energy boundaries stood for a polycrystal.", "clean_boundary": {"method": "r²SCAN", "crystal": "diamond", "sigma": 5, "disorientation_deg": 36.87, "energy_J_m2": 0.403, "excess_volume_A": 0.14, "work_of_separation_J_m2": 2.89, "roomiest_hole_radius_A": 2.53, "roomiest_hole_radius_in_the_bulk_A": 2.36, "repeat_in_coincidence_cells": 1, "found_by": "A search of 964 trials on interatomic potentials, ranked by the learned PET-MAD, varied the grains' slide, the boundary's number of atoms and its repeat, at the crystal's composition. r²SCAN relaxed the lowest candidates, and this is the lowest of those that ended soundly, or the simplest that ties with it."}, "gap_of_the_perfect_crystal_eV": {"r²SCAN": 0.77, "HSE06": 1.13, "DD-PBE0": 0.99, "PBEsol": 0.47}, "doubts": ["Some of these results are doubtful; see the notes after them."], "in_the_perfect_crystal": [{"form": "in place of Si", "note": "An electron or hole lies mostly in the host's states.", "r²SCAN": {"site_without_the_guest": {"neighbours": "4 Si at a mean 2.36 Å", "Voronoi_volume_A3": 20.2}, "guest_to_neighbours_A": {"Si": [2.08, 2.08, 2.08, 2.08]}, "guest_Voronoi_volume_A3": 14.9, "largest_move_of_the_host_A": 0.27, "guest_Bader_charge_e": -1.44, "levels": []}}], "in_a_grains_middle": [{"form": "in place of Si", "note": "An electron or hole lies mostly in the host's states.", "r²SCAN": {"site_without_the_guest": {"neighbours": "4 Si at a mean 2.35 Å", "Voronoi_volume_A3": 20.2}, "guest_to_neighbours_A": {"Si": [2.07, 2.08, 2.08, 2.11]}, "guest_Voronoi_volume_A3": 14.9, "largest_move_of_the_host_A": 0.27, "guest_Bader_charge_e": -1.47, "levels": [], "copies_from_their_mean_eV": [-0.01, -0.01, -0.01, -0.01, 0.0, 0.04]}, "HSE06": {"levels": []}}], "at_the_boundary": [{"form": "in place of Si, 2.7 Å from the plane (the tightest site)", "such_places_per_nm2": 4.27, "note": "An electron or hole lies mostly in the host's states.", "r²SCAN": {"site_without_the_guest": {"neighbours": "4 Si at a mean 2.33 Å", "Voronoi_volume_A3": 19.4}, "guest_to_neighbours_A": {"Si": [2.04, 2.05, 2.07, 2.07]}, "guest_Voronoi_volume_A3": 14.3, "largest_move_of_the_host_A": 0.29, "guest_Bader_charge_e": -1.72, "levels": [], "segregation_energy_eV": -0.12}, "HSE06": {"levels": []}}, {"form": "in place of Si, 3.5 Å from the plane", "such_places_per_nm2": 4.27, "note": "An electron or hole lies mostly in the host's states.", "r²SCAN": {"site_without_the_guest": {"neighbours": "4 Si at a mean 2.35 Å", "Voronoi_volume_A3": 20.1}, "guest_to_neighbours_A": {"Si": [2.07, 2.07, 2.07, 2.09]}, "guest_Voronoi_volume_A3": 14.8, "largest_move_of_the_host_A": 0.3, "guest_Bader_charge_e": -1.53, "levels": [], "segregation_energy_eV": -0.04}}, {"form": "in place of Si, 3.6 Å from the plane", "such_places_per_nm2": 4.27, "note": "An electron or hole lies mostly in the host's states.", "r²SCAN": {"site_without_the_guest": {"neighbours": "4 Si at a mean 2.36 Å", "Voronoi_volume_A3": 19.8}, "guest_to_neighbours_A": {"Si": [2.04, 2.07, 2.1, 2.12]}, "guest_Voronoi_volume_A3": 14.6, "largest_move_of_the_host_A": 0.3, "guest_Bader_charge_e": -1.47, "levels": [], "segregation_energy_eV": 0.07}}, {"form": "in place of Si, 1.9 Å from the plane", "such_places_per_nm2": 4.27, "note": "An electron or hole lies mostly in the host's states.", "r²SCAN": {"site_without_the_guest": {"neighbours": "4 Si at a mean 2.36 Å", "Voronoi_volume_A3": 20.6}, "guest_to_neighbours_A": {"Si": [2.05, 2.05, 2.1, 2.12]}, "guest_Voronoi_volume_A3": 15.3, "largest_move_of_the_host_A": 0.29, "guest_Bader_charge_e": -1.55, "levels": [], "segregation_energy_eV": 0.07}}, {"form": "in place of Si, 1.0 Å from the plane", "such_places_per_nm2": 4.27, "note": "An electron or hole lies mostly in the host's states.", "r²SCAN": {"site_without_the_guest": {"neighbours": "4 Si at a mean 2.35 Å", "Voronoi_volume_A3": 20.0}, "guest_to_neighbours_A": {"Si": [2.04, 2.07, 2.09, 2.1]}, "guest_Voronoi_volume_A3": 14.7, "largest_move_of_the_host_A": 0.29, "guest_Bader_charge_e": -1.49, "levels": [], "segregation_energy_eV": 0.08}}, {"form": "in place of Si, 2.6 Å from the plane (the roomiest site)", "such_places_per_nm2": 4.27, "note": "An electron or hole lies mostly in the host's states.", "r²SCAN": {"site_without_the_guest": {"neighbours": "4 Si at a mean 2.38 Å", "Voronoi_volume_A3": 21.3}, "guest_to_neighbours_A": {"Si": [2.09, 2.1, 2.11, 2.12]}, "guest_Voronoi_volume_A3": 15.7, "largest_move_of_the_host_A": 0.3, "guest_Bader_charge_e": -1.18, "levels": [], "segregation_energy_eV": 0.28}}], "lowest_form": {"segregation_energy_eV": {"r²SCAN": -0.12, "HSE06": -0.12, "DD-PBE0": -0.11, "PBEsol": -0.11}, "agreement": "The methods agree on the sign. In r²SCAN, HSE06, DD-PBE0 and PBEsol the boundary binds the guest. They span 0.01 eV, or 8% of the largest."}, "structure": {"about": "The lowest form at the boundary, relaxed in r²SCAN, in Å, from the guest outwards. The boundary is normal to z.", "cell": [[5.444, 8.608, 0.0], [-5.444, 8.608, 0.0], [0.0, 0.0, 31.271]], "atoms": "B 0.00 0.00 0.00; Si -1.17 -1.54 -0.66; Si 1.18 -0.62 1.56; Si -1.14 1.55 0.75; Si 1.26 0.82 -1.43; Si 0.55 2.89 1.80; Si 2.33 1.32 2.32; Si -2.62 -0.83 -2.41; Si -2.62 -2.45 1.01; Si 0.09 1.72 -3.30; Si 2.71 -0.81 -2.43; Si 0.06 -3.40 -1.52; Si -2.56 2.64 -0.80; Si 2.71 -2.42 1.03; Si 0.15 -1.37 3.56; Si 2.77 2.62 -0.82; Si -3.02 1.31 2.28; Si -1.32 0.04 -4.17; Si 1.39 -2.55 -3.30; Si -4.01 0.93 -1.62; Si -1.27 3.49 -2.53; Si -4.09 -0.71 1.74; Si 4.09 -1.75 -0.77; Si 1.50 -4.28 0.18; Si 4.15 1.74 0.85; Si -1.64 -2.96 3.10; Si 1.49 4.36 0.18; Si -2.06 1.83 4.39; Si -0.65 3.62 3.67; Si -0.75 0.04 5.25; Si 0.05 -1.67 -5.06; Si 0.08 5.16 -1.56; Si 5.43 -0.01 -0.01; Si 1.98 -2.52 4.58; Si -1.30 -5.10 -2.49; Si 4.11 0.05 -4.14; Si 3.37 1.82 4.39; Si 1.44 2.62 -5.02; Si 0.59 -5.74 1.81; Si -0.63 -5.01 3.69; Si -3.44 -2.56 4.60; Si -2.65 -4.23 -4.20; Si -2.66 0.89 -5.90; Si 2.79 0.89 -5.90; Si -2.65 4.37 -4.21; Si -1.66 5.68 3.09; Si -2.12 -1.60 6.28; Si -1.32 -3.37 -5.94; Si 0.72 -4.28 5.44; Si 0.71 4.30 5.44; Si 1.40 -0.80 -6.80; Si 2.04 2.56 6.21; Si 4.69 0.05 5.27; Si 1.42 6.08 -3.29; Si 0.63 0.86 7.02; Si 3.31 -1.61 6.28; Si -3.40 2.57 6.20; Si 0.08 3.50 -6.74; Si 0.07 -6.83 -3.34; Si -0.72 -3.37 7.08; Si -1.28 1.77 -7.58; Si -4.06 -0.80 -6.79; Si 1.43 -5.97 -5.06; Si -1.31 5.25 -5.93; Si 0.16 7.21 3.63; Si 1.97 -0.80 8.00; Si 0.07 -5.10 -6.77; Si -2.69 -2.52 -7.66; Si 2.77 -2.52 -7.66; Si 0.06 0.10 -8.56; Si -4.81 0.88 7.03; Si 0.05 6.96 -5.02; Si -3.47 -0.80 8.00; Si -0.73 5.24 7.07; Si 4.17 1.77 -7.59; Si -2.07 3.48 7.92; Si -0.70 1.76 8.79; Si 0.62 -2.54 8.83; Si -1.35 -1.60 -9.37; Si 1.42 -4.27 -8.51; Si 1.41 4.33 -8.50; Si -2.07 -5.12 7.92; Si -2.09 0.07 9.69; Si -2.62 2.57 -9.31; Si 2.82 2.57 -9.31; Si -5.38 0.09 -8.56; Si 3.35 0.08 9.69; Si 4.10 -1.60 -9.38; Si 1.45 0.92 -10.33; Si -0.02 -3.34 -10.14; Si -0.74 -1.67 10.54; Si 0.62 6.07 8.82; Si 2.01 -4.27 9.65; Si 2.01 4.34 9.64; Si 0.65 2.63 10.53; Si -3.99 0.92 -10.33; Si -0.70 -6.84 8.79; Si -0.02 5.26 -10.14; Si -2.68 -0.87 -11.20; Si 2.76 -0.88 -11.20; Si -1.30 3.51 -11.00; Si 2.01 0.93 11.42; Si -3.44 0.93 11.42; Si -2.09 -3.41 11.38; Si 0.65 -5.97 10.54; Si -1.30 -5.10 -11.00; Si 0.54 2.36 -11.98; Si 1.33 -2.65 -11.91; Si 0.62 -0.80 12.25; Si -0.74 6.94 10.53; Si -2.09 5.19 11.38; Si -0.70 3.50 12.28; Si -4.82 -0.80 12.24; Si 2.35 3.91 -12.51; Si -0.70 -5.11 12.28; Si 1.33 5.95 -11.90; Si -1.65 -0.39 -13.28; Si -2.06 1.78 13.15; Si 1.97 -2.54 13.07; Si 0.54 -6.25 -11.98; Si 2.34 -4.70 -12.51; Si 3.38 1.78 13.15; Si -3.47 -2.54 13.07; Si 3.79 -0.39 -13.28; Si 0.16 -1.95 -13.81; Si -0.64 1.65 -13.88; Si -0.72 0.03 14.00; Si 0.63 -4.21 14.04; Si 0.63 4.40 14.04; Si 4.72 0.03 14.00; Si 2.00 -0.79 -14.79; Si -2.12 -1.74 14.80; Si -2.07 3.43 -14.59; Si -3.45 -0.80 -14.79; Si 2.04 2.70 14.86; Si 3.32 -1.74 14.79; Si 0.16 6.66 -13.80; Si -3.40 2.70 14.86; Si -0.64 -6.96 -13.88; Si -2.07 -5.18 -14.59; Si 0.72 0.96 15.63; Si -0.76 -3.39 -15.46; Si -0.76 5.22 -15.46; Si -4.73 0.96 15.63"}, "notes_on_the_results": {"doubts": ["In r²SCAN, in the perfect crystal, an electron or hole lies mostly in the host's states and not at the guest, so the energy depends on the cell's size and k-points.", "In r²SCAN, HSE06, DD-PBE0 and PBEsol, in a grain's middle and at the boundary, an electron or hole lies mostly in the host's states and not at the guest, so the energy depends on the cell's size and k-points.", "In DD-PBE0, in a grain's middle and at the boundary, the program questioned a state or an energy (uneven_filling)."]}, "run_times": ["relaxations with the learned potential PET-MAD, which propose the guest's sites, 2 runs (144 to 216 atoms): 52 to 86 s each on 16 vCPUs (AMD EPYC).", "r²SCAN relaxation, 30 runs (144 to 216 atoms): 51 to 2,829 s each on 8 vCPUs (AMD EPYC, Intel Xeon).", "r²SCAN relaxation, in which at least one calculation stopped for want of memory: 461 s on 8 vCPUs (AMD EPYC).", "r²SCAN relaxation (216 atoms): 30 s on one H200.", "r²SCAN single point, with a search for lower electronic states, in the DFT code, 15 runs (144 to 216 atoms): 207 to 1,762 s each on 8 vCPUs (AMD EPYC, AMD EPYC 9755, Intel Xeon).", "r²SCAN band edges of the perfect crystal (2 atoms): 3 s on 16 vCPUs (AMD EPYC).", "HSE06 stresses of the perfect crystal, for its lattice, in the DFT code (2 atoms): 7 s on 16 vCPUs (AMD EPYC).", "HSE06 single point, with a search for lower electronic states, in the DFT code, 2 runs (144 atoms): 30 to 42 s each on one H100.", "HSE06 single point, with a search for lower electronic states, in the DFT code (144 atoms): 21 s on one H200.", "HSE06 band edges of the perfect crystal (2 atoms): 5 s on 16 vCPUs (AMD EPYC).", "r²SCAN electronic permittivity of the perfect crystal (2 atoms): 3 s on 16 vCPUs (AMD EPYC).", "DD-PBE0 stresses of the perfect crystal, for its lattice, in the DFT code (2 atoms): 12 s on 16 vCPUs (AMD EPYC).", "DD-PBE0 single point, with a search for lower electronic states, in the DFT code, 3 runs (144 atoms): 21 to 28 s each on one H100.", "DD-PBE0 band edges of the perfect crystal (2 atoms): 5 s on 16 vCPUs (AMD EPYC).", "PBEsol stresses of the perfect crystal, for its lattice, in the DFT code (2 atoms): 3 s on 16 vCPUs (AMD EPYC).", "PBEsol single point, with a search for lower electronic states, in the DFT code, 3 runs (144 atoms): 138 to 360 s each on 8 vCPUs (AMD EPYC, Intel Xeon 6975P-C, Intel Xeon Platinum 8488C).", "PBEsol band edges of the perfect crystal (2 atoms): 3 s on 16 vCPUs (AMD EPYC)."]}